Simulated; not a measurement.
{"formula": "CaPd2Bi", "space_group": "Fm-3m", "property": "Bader charges", "method": {"name": "r²SCAN, with Bader's analysis of the density", "program": "our DFT code", "known_error": "In our tests on over 100 crystals, our DFT code's and VASP's mean charges of an element differed by 0.01 e in the median, and by about 0.3 e at most, in perchlorates, where our DFT code's match a calculation with all the electrons."}, "notes": ["A Bader charge is not an oxidation state: in a salt it's usually smaller, and in an alloy it also counts how the atoms share the space.", "Our own script averages the atoms' charges, and gives any maximum of the density on a bond between two like atoms of a non-metal or metalloid to those atoms.", "Electrons between the atoms, as in an electride, count as an atom's unless the density has a maximum there.", "The values leave out spin–orbit coupling."], "values": {"mean_charges_e": {"Ca": 1.36, "Pd": -0.66, "Bi": -0.05}, "mean_basin_volumes_Å3": {"Ca": 12.5, "Pd": 21.8, "Bi": 25.3}}, "structure": {"cell": {"a": 6.879}, "sites": [["Ca", "4a", 0, 0, 0], ["Pd", "8c", 0.25, 0.25, 0.25], ["Bi", "4b", 0.5, 0.5, 0.5]], "relaxed_in": "r²SCAN", "starting_structure": "a calculated one from the Open Quantum Materials Database"}, "ground_state": {"method": "r²SCAN", "program": "our DFT code", "energy_above_hull_meV_per_atom": 43, "magnetic_order": "none"}, "notes_on_the_results": {"notes": ["The remaining notes are on the crystal's structure and ground state.", "Another structure of this formula, one from Alexandria in space group Pmmn, lies 22 meV per atom below the crystal."]}, "run_times": {"this_property": ["Our DFT code, r²SCAN single point with Bader charges (4 atoms, 14×14×14 k-mesh): 10 s on 4 vCPUs (AMD EPYC)."]}}